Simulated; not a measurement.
{"reaction": "[Ge(OH)₄] + C₂H₄O₃ ⇌ [Ge(C₂H₂O₃)(OH)₂(H₂O)] + H₂O", "what": "Exchange of hydroxide, oxide or water for C₂H₄O₃, to give Ge(IV) with 1 × glycolate, at a net charge of 0", "ligand": {"name": "glycolate", "as_a_neutral_molecule": "C₂H₄O₃", "SMILES_without_its_movable_protons,_and_with_its_donors_numbered": "[O-:1]CC([O-:2])=[O:3]"}, "about": "An equilibrium in water at 25 °C and infinite dilution, of the sort that decides what wet etches, cleans and polishes dissolve and keep in solution. A complex here has one central atom, and is given in its lowest form found, with whatever number of bound waters that has. Ions and ligands are crossed to fill series, so many of these species would really precipitate, polymerise or react further, or form too slowly to be seen, and none of that is considered.", "series": ["Exchange of hydroxide, oxide or water for C₂H₄O₃, to give M(IV) with 1 × glycolate, at a net charge of 0", "Exchange of hydroxide, oxide or water for L, with a charge of 0, to give Ge(IV) with 1 × L, at a net charge of 0", "Exchange of hydroxide, oxide or water for C₂H₄O₃, to give Ge(IV) with n × glycolate, at a net charge of 0", "Exchange of hydroxide, oxide or water for C₂H₄O₃, to give Ge(IV) with 1 × glycolate, at a net charge of q"], "method": {"solvent": "There are two models of the water, both inside a continuum. The fuller one gives each solute 12 explicit outer waters, beyond any that are bound to its centre. The other has no outer waters. The continuum has no hydrogen bonds, and hydrates small or highly charged ions too weakly, so without outer waters a reaction that neutralises charge is often too favourable by many powers of ten.", "structures": "The learned potential OrbMol-v2, with a cheap continuum and corrections from DFT, searched the number of bound waters, the donors, the protons' places, the shape and the conformation. The lowest forms were then relaxed in B3LYP-D4 by PySCF, in C-PCM water with SMD's radii, with def2-SVP on H to F, def2-TZVP on heavier atoms (less the main groups' f functions), and diffuse functions on N, chalcogens and halogens. They were ranked by their free energy in ωB97M-V, the main method, less 8 kJ/mol for each bound water, which is our estimate of its gain from outer waters. The lowest was given outer waters, as were any close second and any likely form with one or two more bound waters, which may last only among outer ones. The lowest of those was then taken, by that method and the potential's vibrations, or by DFT's own where those were in doubt. It's used in every method. The model with no outer waters uses the form from which that cluster was begun, which needn't be its own lowest. Except under its clusters, a species is described below as it is with no outer waters.", "outer_waters": "The learned potential searched about 250 arrangements of the outer waters on that form, and B3LYP-D4 relaxed the whole of the likeliest cluster in which the solute keeps its protons and ligands. Its vibrations are from one-sided differences of DFT's forces, less the potential's estimate of their anharmonic error. A solute X has the chemical potential of X(H₂O)₁₂, less that of (H₂O)₁₂ at a twelfth of the liquid's concentration. One minimum so stands for the liquid's many arrangements. Bound waters may come off as it relaxes, which leaves more than 12 outer ones, and those further ones are subtracted at water's own chemical potential. The solute's conformation isn't searched again among the waters, so it may keep an inner hydrogen bond that they would really open. A free ligand, or an ion with only water's ligands, usually has the mean of two or three independent searches. Any CCSD(T) value with outer waters is ωB97M-V's, plus what CCSD(T) changes in the reaction without them, in which each proton is for this counted as H₃O⁺ less H₂O. There is none if a species has another form among the waters.", "free_energies": "All methods share the terms for nuclear motion: a rigid rotor with B3LYP-D4's unscaled harmonic vibrations, from differences of its forces, with Grimme's free-rotor entropy for modes under about 100 cm⁻¹. Small imaginary wavenumbers, which waters' nearly free turns often give, count as real. The terms include the spin's multiplicity and the symmetry number, which for a complex and its clusters is that of its donors on the nearest ideal polyhedron, halved if it's chiral and its ligand isn't. A linear complex has the whole molecule's, if that is larger. Other forms, conformers and orbital degeneracy aren't counted. Solutes are at 1 mol/L, and water is the pure liquid.", "energies": "Final energies are single points by PySCF, in the def2-TZVPD basis with density fitting, in SMD's continuum of water at 25 °C, with SMD18's radii for Br and I and at least 2 Å for each metal. Elements past Kr have def2's scalar-relativistic core potentials, and there is no other relativity, no spin–orbit coupling and no counterpoise correction. The second continuum is C-PCM, with 1.2 times the van der Waals radii (1.32 Å for H, and at least 2.4 Å for metals) and no surface tensions. The values in a vacuum are on the same structures. There most ions with two or more negative charges don't bind their last electrons, which only the basis holds in. CCSD(T) is a composite estimate of its basis limit in a vacuum, with ωB97M-V's solvation energy added: Hartree–Fock in quadruple zeta, MP2's correlation extrapolated from triple and quadruple zeta (both by PySCF), and Psi4's DLPNO-CCSD(T) less its local MP2 in triple zeta, with its normal cut-offs, but for a tight one on pairs and looser ones on triples. The bases are jun-cc-pV(n+d)Z for H, B to F and Al to Cl, cc-pwCVnZ for the d block, and aug-cc-pwCVnZ less its highest diffuse shell for the heavier p block, with core potentials from Cu on. The d block's outer cores and the heavier p block's d shells are correlated, and other cores are frozen. On 14 small reactions of ours, the local approximation was 0.014 eV (0.6% of their mean size) from canonical CCSD(T) on average, and at most 0.04 eV (3%), and bound every complex a little too weakly.", "water": "With outer waters, a water molecule's chemical potential is the step from (H₂O)₁₂ to (H₂O)₁₃, by the means of about 16 searches of each. Without them, it's that of one molecule in the continuum, at 55.34 mol/L.", "properties": "Charges, spins and Wiberg's bond orders are of ωB97M-V's orbitals in SMD, in intrinsic atomic orbitals that are built on the free atoms' Hartree–Fock orbitals. The frontier levels are that calculation's too, where the lowest empty one is often a diffuse state, and the dipole is about the centre of mass.", "tests": "Of 464 species that were searched again with twice the starts, 13 came out over 14 kJ/mol lower with outer waters, which is 2.5 powers of ten in a constant, and 13 as much higher. The largest fall was 25 kJ/mol. Of 925 searches of outer waters on ions that had several, 1 ended over 25 kJ/mol above their middle one, or the lower of two. Such a stray is left out, but wouldn't be noticed in a complex with a ligand, which nearly always has only one. In 189 reactions with no outer waters, ωB97M-V/def2-QZVPPD was 2.9 kJ/mol from the main method on average (4.2% of their free energies' mean size). In 189 reactions with no outer waters, ωB97M-V by Psi4 was 0.9 kJ/mol from the main method on average (1.3% of their free energies' mean size).", "runs": "The runs below include those on rival forms, whose warnings needn't apply to the forms that are used."}, "results": [{"model": "with 12 outer waters", "equation": "[Ge(OH)₄] + C₂H₄O₃ ⇌ [Ge(C₂H₂O₃)(OH)₂(H₂O)] + H₂O", "known_error": "We found too few measured constants of this sort to check it. As a rough guide, this is the check of our binding constants. Against 553 binding constants that were measured, or follow from measured constants, ωB97M-V's values with 12 outer waters were 2.5 powers of ten off on average (50% of their mean size), with a mean error of +1.8.", "scatter": "Independent searches of one solute's outer waters scatter by about 6 kJ/mol, which here is a standard deviation of about 1.3 in the value.", "log₁₀ K of exchange": {"ωB97M-V": 4.1, "PBE0-D3(BJ)": 3.4, "r²SCAN-D4": 4.1, "CCSD(T)": 3.2}, "agreement": "The 4 methods agree in sign, and span 0.9, or 22% of ωB97M-V's value. They share the structures and the model of the water, whose errors aren't in that spread."}, {"model": "with no outer waters", "equation": "[Ge(OH)₄] + C₂H₄O₃ ⇌ [Ge(C₂H₂O₃)(OH)₂(H₂O)] + H₂O", "known_error": "We found too few measured constants of this sort to check it. As a rough guide, this is the check of our binding constants. Against 553 binding constants that were measured, or follow from measured constants, ωB97M-V's values with no outer waters were 9.3 powers of ten off on average (185% of their mean size), with a mean error of +9.3.", "log₁₀ K of exchange": {"ωB97M-V": -0.7, "PBE0-D3(BJ)": -1.3, "r²SCAN-D4": -0.5, "LC-ωPBE-D3(BJ)": -1.1, "CCSD(T)": -1.7}, "agreement": "The 5 methods agree in sign, and span 1.2. They share the structures and the model of the water, whose errors aren't in that spread.", "in_another_continuum": {"ωB97M-V in C-PCM": -1.5}}], "free_energy's_parts_kJ_per_mol": {"ωB97M-V energy in a vacuum": 49.2, "ωB97M-V SMD solvation": -63.3, "B3LYP-D4 nuclear motion, with spin and symmetry": 18.1, "total with no outer waters": 4.1, "ωB97M-V change to the model with outer waters": -27.5, "total with 12 outer waters": -23.4}, "species": [{"species": "[Ge(OH)₄]", "spin": "singlet", "coordination_number": 4, "shape": "tetrahedral", "bonds_to_the_centre": [{"donor": "OH", "B3LYP-D4_lengths_Å": [1.774, 1.774, 1.774, 1.774], "ωB97M-V_bond_orders": [0.78, 0.78, 0.78, 0.78]}], "ωB97M-V_charges_e": {"Ge": 1.8, "OH, on average": -0.45}, "most_positive_proton": {"on": "O", "ωB97M-V_charge_e": 0.421, "B3LYP-D4_bond_length_Å": 0.971}, "ωB97M-V_levels_eV": {"highest filled": -11.522, "lowest empty": 0.445}, "ωB97M-V_dipole_D": 0.01, "ωB97M-V_SMD_solvation_energy_kJ_per_mol": -80.2, "CCSD_T1_diagnostic": 0.0129, "B3LYP-D4_zero_point_energy_kJ_per_mol": 140.5, "B3LYP-D4_symmetric_stretch_of_the_bonds_to_the_centre_cm⁻¹": 674, "symmetry_number": 12, "searched": {"relaxations by the learned potential": 264, "constitutions ranked by DFT": 5, "forms that DFT began to relax": 7}, "its_clusters_with_outer_waters": [{"hydrogen_bonds_given_to_the_outer_waters": 4, "hydrogen_bonds_taken_from_them": 3, "ωB97M-V_charge_on_them_e": 0.18, "B3LYP-D4_bonds_to_the_centre_Å": {"OH": [1.765, 1.769, 1.777, 1.778]}, "ωB97M-V_chemical_potential_less_that_with_no_outer_waters_kJ_per_mol": 5.1}, {"hydrogen_bonds_given_to_the_outer_waters": 4, "hydrogen_bonds_taken_from_them": 5, "ωB97M-V_charge_on_them_e": 0.08, "B3LYP-D4_bonds_to_the_centre_Å": {"OH": [1.765, 1.768, 1.78, 1.783]}, "ωB97M-V_chemical_potential_less_that_with_no_outer_waters_kJ_per_mol": 11.3}, {"hydrogen_bonds_given_to_the_outer_waters": 4, "hydrogen_bonds_taken_from_them": 5, "ωB97M-V_charge_on_them_e": 0.08, "B3LYP-D4_bonds_to_the_centre_Å": {"OH": [1.767, 1.77, 1.775, 1.782]}, "ωB97M-V_chemical_potential_less_that_with_no_outer_waters_kJ_per_mol": 9.2}]}, {"species": "C₂H₄O₃", "spin": "singlet", "the_ligands'_movable_protons_are_on": {"alcohol O": 1, "carboxyl O": 1}, "most_positive_proton": {"on": "O", "ωB97M-V_charge_e": 0.424, "B3LYP-D4_bond_length_Å": 0.982}, "ωB97M-V_most_negative_donor's_charge_e": -0.62, "ωB97M-V_levels_eV": {"highest filled": -10.455, "lowest empty": 0.948}, "ωB97M-V_dipole_D": 5.84, "ωB97M-V_SMD_solvation_energy_kJ_per_mol": -55.4, "CCSD_T1_diagnostic": 0.0144, "B3LYP-D4_zero_point_energy_kJ_per_mol": 174.5, "symmetry_number": 1, "searched": {"relaxations by the learned potential": 132, "constitutions ranked by DFT": 1, "forms that DFT began to relax": 4}, "its_clusters_with_outer_waters": [{"hydrogen_bonds_given_to_the_outer_waters": 2, "hydrogen_bonds_taken_from_them": 3, "ωB97M-V_charge_on_them_e": 0.04, "ωB97M-V_chemical_potential_less_that_with_no_outer_waters_kJ_per_mol": 9.9}, {"hydrogen_bonds_given_to_the_outer_waters": 2, "hydrogen_bonds_taken_from_them": 3, "ωB97M-V_charge_on_them_e": 0.03, "ωB97M-V_chemical_potential_less_that_with_no_outer_waters_kJ_per_mol": 11.9}, {"hydrogen_bonds_given_to_the_outer_waters": 2, "hydrogen_bonds_taken_from_them": 4, "ωB97M-V_charge_on_them_e": 0.0, "ωB97M-V_chemical_potential_less_that_with_no_outer_waters_kJ_per_mol": 14.1}]}, {"species": "[Ge(C₂H₂O₃)(OH)₂(H₂O)]", "spin": "singlet", "coordination_number": 5, "shape": "trigonal bipyramidal", "opposite_each_other": ["H₂O and carboxyl O of C₂H₂O₃"], "bonds_to_the_centre": [{"donor": "alcohol O of C₂H₂O₃", "B3LYP-D4_lengths_Å": [1.801], "ωB97M-V_bond_orders": [0.7]}, {"donor": "carboxyl O of C₂H₂O₃", "B3LYP-D4_lengths_Å": [1.904], "ωB97M-V_bond_orders": [0.52]}, {"donor": "OH", "B3LYP-D4_lengths_Å": [1.776, 1.778], "ωB97M-V_bond_orders": [0.77, 0.77]}, {"donor": "H₂O", "B3LYP-D4_lengths_Å": [2.094], "ωB97M-V_bond_orders": [0.34]}], "ωB97M-V_charges_e": {"Ge": 1.75, "C₂H₂O₃": -1.09, "OH, on average": -0.45, "H₂O": 0.24}, "most_positive_proton": {"on": "O", "ωB97M-V_charge_e": 0.453, "B3LYP-D4_bond_length_Å": 0.974}, "ωB97M-V_levels_eV": {"highest filled": -10.377, "lowest empty": 0.515}, "ωB97M-V_dipole_D": 15.98, "ωB97M-V_SMD_solvation_energy_kJ_per_mol": -168.1, "CCSD_T1_diagnostic": 0.0143, "B3LYP-D4_zero_point_energy_kJ_per_mol": 257.9, "symmetry_number": 1, "searched": {"relaxations by the learned potential": 176, "constitutions ranked by DFT": 21, "forms that DFT began to relax": 9}, "other_forms": [{"form": "[Ge(C₂H₃O₃)(OH)₃]", "spin": "singlet", "shape": "tetrahedral", "donors": {"alcohol O of C₂H₃O₃": 1, "OH": 3}, "the_ligands'_movable_protons_are_on": {"carboxyl O": 1}, "free_energy_above_it_with_no_outer_waters_kJ_per_mol": {"ωB97M-V": 7.6, "PBE0-D3(BJ)": 7.7, "r²SCAN-D4": 10.5, "LC-ωPBE-D3(BJ)": 7.1}}, {"form": "[Ge(C₂H₃O₃)(OH)₃(H₂O)]", "spin": "singlet", "shape": "trigonal bipyramidal", "donors": {"carboxyl O of C₂H₃O₃": 1, "H₂O": 1, "OH": 3}, "the_ligands'_movable_protons_are_on": {"alcohol O": 1}, "free_energy_above_it_with_no_outer_waters_kJ_per_mol": {"ωB97M-V": 23.1, "PBE0-D3(BJ)": 22.6, "r²SCAN-D4": 20.5, "LC-ωPBE-D3(BJ)": 27.1}}], "B3LYP-D4_harmonic_wavenumbers_cm⁻¹": "78 94 140 158 166 204 212 230 238 252 285 328 338 415 534 560 572 644 685 702 738 764 927 935 969 1015 1094 1237 1312 1346 1426 1590 1722 3048 3103 3705 3778 3785 3789", "B3LYP-D4_atoms_Å": "Ge 0.000 0.000 0.000; O 0.826 -1.427 0.724; C 1.455 -2.269 -0.228; C 1.290 -1.722 -1.641; O 0.601 -0.608 -1.701; O 1.762 -2.279 -2.624; H 2.534 -2.351 -0.014; H 1.017 -3.280 -0.198; O 0.810 1.573 -0.152; O -0.439 0.427 2.003; O -1.717 -0.087 -0.453; H 0.693 2.143 0.626; H -1.073 1.148 2.169; H -0.748 -0.335 2.525; H -2.311 0.212 0.253", "forms_compared_with_outer_waters": {"about": "Each is from its own search, and as DFT left it. Their free energies are by ωB97M-V and the learned potential's vibrations, and are unsure by about 10 kJ/mol. ", "forms": [{"form": "[Ge(C₂H₂O₃)(OH)₂(H₂O)]", "spin": "singlet", "shape": "trigonal bipyramidal", "donors": {"alcohol O of C₂H₂O₃": 1, "carboxyl O of C₂H₂O₃": 1, "OH": 2, "H₂O": 1}, "free_energy_kJ_per_mol": 0}, {"form": "[Ge(C₂H₃O₃)(OH)₃]", "spin": "singlet", "shape": "trigonal bipyramidal", "donors": {"alcohol O of C₂H₃O₃": 1, "carboxyl O of C₂H₃O₃": 1, "OH": 3}, "the_ligands'_movable_protons_are_on": {"carboxyl O": 1}, "free_energy_kJ_per_mol": 23}]}, "its_clusters_with_outer_waters": [{"hydrogen_bonds_given_to_the_outer_waters": 4, "hydrogen_bonds_taken_from_them": 4, "ωB97M-V_charge_on_them_e": 0.09, "B3LYP-D4_bonds_to_the_centre_Å": {"alcohol O of C₂H₂O₃": [1.815], "carboxyl O of C₂H₂O₃": [1.942], "OH": [1.776, 1.789], "H₂O": [1.979]}, "ωB97M-V_chemical_potential_less_that_with_no_outer_waters_kJ_per_mol": -16.1}], "the_first_cluster's_B3LYP-D4_atoms_Å": "Ge 0.000 0.000 0.000; O 0.830 -1.494 0.610; C 1.118 -2.471 -0.375; C 0.668 -1.998 -1.749; O 0.134 -0.819 -1.756; O 0.809 -2.692 -2.759; H 2.201 -2.672 -0.414; H 0.597 -3.415 -0.146; O 0.896 1.425 -0.606; O 0.084 0.663 1.863; O -1.773 -0.025 -0.096; H 0.859 2.185 0.016; H 0.150 1.668 1.891; H -0.685 0.390 2.462; H -2.250 0.535 0.570; O -3.318 6.294 1.388; H -2.666 7.012 1.367; H -3.679 6.321 2.288; O 0.301 3.217 1.450; H -0.606 3.578 1.236; H 0.763 3.876 1.990; O -5.334 1.210 -0.412; H -4.736 1.105 -1.184; H -5.832 2.023 -0.588; O -0.907 -2.577 2.603; H -0.260 -2.251 1.944; H -1.381 -1.768 2.877; O -1.630 0.774 -4.426; H -1.182 -0.084 -4.617; H -0.951 1.337 -3.992; O -2.374 3.418 -1.910; H -2.812 2.538 -1.992; H -1.486 3.256 -2.300; O -2.179 3.852 0.755; H -2.245 3.748 -0.233; H -2.583 4.723 0.976; O -3.269 0.784 -2.234; H -2.673 0.420 -1.537; H -2.760 0.694 -3.078; O -2.005 -0.008 3.281; H -2.033 0.320 4.193; H -2.657 0.530 2.766; O -0.386 -1.644 -5.028; H 0.036 -2.030 -4.223; H -1.035 -2.306 -5.311; O -3.361 1.507 1.507; H -4.140 1.418 0.907; H -2.982 2.402 1.315; O 0.045 2.495 -2.980; H 0.762 3.005 -3.383; H 0.426 2.088 -2.163"}], "run_times": ["a search by a learned potential (OrbMol-v2, with a cheap continuum), with single points by B3LYP-D4 in C-PCM water in PySCF, 3 runs (3 to 12 atoms): 18 to 80 s each on 8 vCPUs (AMD EPYC, Intel Xeon).", "relaxation of the likeliest forms by B3LYP-D4 in C-PCM water, in PySCF, 4 runs (3 to 12 atoms): 17 to 182 s each on 4 vCPUs (AMD EPYC).", "a search by a learned potential (OrbMol-v2, with a cheap continuum), with single points and forces by B3LYP-D4 in C-PCM water in PySCF, 2 runs (15 to 21 atoms): 105 to 493 s each on 8 vCPUs (AMD EPYC).", "vibrations by B3LYP-D4 in C-PCM water, in PySCF, 3 runs (3 to 9 atoms): 5 to 108 s each on 4 vCPUs (AMD EPYC).", "def2-TZVPD single points in PySCF, in four functionals in SMD water, and in ωB97M-V also in C-PCM and a vacuum, 13 runs (3 to 18 atoms): 11 to 437 s each on 4 vCPUs (AMD EPYC, Intel Xeon).", "a search for forms with more bound waters by a learned potential (OrbMol-v2, with a cheap continuum), with single points by B3LYP-D4 in C-PCM water in PySCF, 2 runs (15 to 18 atoms): 37 to 40 s each on 8 vCPUs (AMD EPYC, Intel Xeon).", "a search of outer waters by a learned potential (OrbMol-v2, with a cheap continuum), 8 runs (45 to 51 atoms): 474 to 823 s each on 32 vCPUs (AMD EPYC, Intel Xeon).", "relaxation with outer waters by B3LYP-D4 in C-PCM water, in PySCF, 8 runs (45 to 51 atoms): 409 to 1,457 s each on 16 vCPUs (AMD EPYC, Intel Xeon).", "vibrations with outer waters by B3LYP-D4 in C-PCM water, in PySCF, 8 runs (45 to 51 atoms): 1,393 to 2,692 s each on 32 vCPUs (AMD EPYC, Intel Xeon).", "def2-TZVPD single points in PySCF, in three functionals in SMD water, 8 runs (45 to 51 atoms): 509 to 1,460 s each on 16 vCPUs (AMD EPYC, Intel Xeon).", "relaxation of the likeliest forms by B3LYP-D4 in C-PCM water, in PySCF (18 atoms): 358 s on 8 vCPUs (Intel Xeon).", "vibrations by B3LYP-D4 in C-PCM water, in PySCF, 3 runs (15 to 18 atoms): 180 to 274 s each on 16 vCPUs (AMD EPYC, Intel Xeon)."]}